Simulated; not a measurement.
{"formula": "SnS2", "space_group": "P-3m1", "property": "relaxed structure and ground state", "method": {"name": "PBE+D3", "program": "dft", "in_general": "The crystal is relaxed with density functional theory in a plane-wave PAW code, using PBE+D3, with spin. That is PBE, a GGA functional, with the D3(BJ) correction for dispersion forces. DFT starts from a learned potential's guess (PET-MAD or PET-OMat) where that lies near the starting structure, and from the starting structure too where the guess goes far. A few collinear magnetic orders are tried wherever a moment survives, and the relaxation keeps the starting symmetry unless such an order lowers it. All this is at 0 K, for perfectly ordered crystals, without zero-point energy, spin–orbit coupling or a Hubbard U."}, "values": {"volume_Å3_per_atom": 22.56, "density_g_per_cm3": 4.49, "formation_energy_eV_per_atom": -0.446, "band_gap_eV": 1.22, "least_direct_gap_eV": 1.7, "magnetic_order": "none"}, "structure": {"cell": {"a": 3.669, "c": 5.806}, "sites": [["Sn", "1a", 0, 0, 0], ["S", "2d", "1/3", "2/3", 0.2546]], "relaxed_in": "PBE+D3", "starting_structure": "a measured one from the Crystallography Open Database", "before_relaxation": {"space_group": "P-3m1", "cell": {"a": 3.646, "c": 5.893}, "sites": [["Sn", "1a", 0, 0, 0], ["S", "2d", "1/3", "2/3", 0.2473]]}}, "measured": ["Measured at 294 K: a = 3.646 Å and c = 5.893 Å (Dalton transactions, 2016; COD 7038079). The relaxed volume is 0.2% smaller. In the measured cell, the relaxed fractional coordinates put every atom within 0.05 Å of its measured place."], "notes_on_the_results": {"notes": ["Relaxed SnS₂: space group P-3m1, 3 atoms in the primitive cell, 22.56 Å³ per atom, 4.49 g/cm³", "Neighbours: Sn has 6 S at 2.58 Å [SnS₆ octahedron]. S has 3 Sn at 2.58 Å. The shortest Sn–Sn distance is 3.67 Å.", "The strongest bonds, judged by their lengths, form layers, and the shortest contact between those is S–S at 3.55 Å.", "Formation energy: −0.446 eV per atom, from white Sn (space group I4_1/amd; PBE+D3 puts this form 49 meV per atom lower than grey Sn) and orthorhombic S₈ (space group Fddd).", "Magnetism: no moments survive from a start with parallel spins.", "Band gap (PBE+D3): 1.22 eV, indirect, from a point near k = (0.07, 0.05, 0.01) to a point near k = (0, 0.45, 0.33). The least direct gap is 1.70 eV, at Γ. Here k is in the reciprocal axes of the conventional cell."]}, "run_times": {"this_calculation": ["The learned potential PET-MAD, first guess at the structure, which DFT may not use (3 atoms): 9 s on 4 vCPUs (Intel Xeon).", "PBE+D3 single point (3 atoms, 144 k-points, spin-polarised): 2 s on 4 vCPUs (Intel Xeon).", "PBE+D3 relaxation, 2 runs (3 atoms): 6 s (144 k-points, 10 steps) and 7 s (700 k-points, 5 steps) on 4 vCPUs (Intel Xeon).", "PBE+D3 single point with band energies, 3 runs (3 atoms, 144 k-points): from 1 s (bands at 35 k-points) to 3 s (bands at 127 k-points) on 4 vCPUs, summing to 5 s.", "s-dftd3, D3 dispersion energies at several volumes (3 atoms): 1 s on 4 vCPUs (AMD EPYC).", "Together these used 2.0 vCPU-minutes."]}}